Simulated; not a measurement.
{"formula": "InTi4Se8", "space_group": "F-43m", "property": "effective masses", "method": {"name": "r²SCAN without spin–orbit coupling or phonons, as the bare bands' conductivity masses, averaged over each edge's carriers at 300 K", "program": "The DFT code and BoltzTraP2 26.3.1", "known_error": "Our tests don't cover masses that fail their checks, or that are from a gap under 0.1 eV."}, "notes": ["The remaining notes are on the crystal's structure and ground state.", "r²SCAN can choose the wrong magnetic order, or give one to a crystal that really has none."], "caution": "Some of these results are doubtful; see the notes after them.", "structure": {"cell": {"a": 10.669}, "sites": [["In", "4a", 0, 0, 0], ["Ti", "16e", 0.3904, 0.3904, 0.3904], ["Se", "16e", 0.1392, 0.1392, 0.1392], ["Se", "16e", 0.6249, 0.6249, 0.6249]], "relaxed_in": "r²SCAN", "starting_structure": "a calculated one from the Alexandria database"}, "values": {"electron_mass_mₑ": null, "hole_mass_mₑ": null}, "ground_state": {"method": "r²SCAN", "program": "dft", "energy_above_hull_meV_per_atom": 6, "magnetic_order": "antiferromagnetic"}, "notes_on_the_results": {"notes": ["Carrier masses, by BoltzTraP2 on the DFT code's bands in r²SCAN without spin–orbit coupling, whose gap is 0.09 eV. They are averaged over the carriers in all of a band edge's valleys at 300 K, with one relaxation time, and over magnetic domains. The figures in these notes are only a guide, and aren't given as values.", "Electrons: 3.86 mₑ in all directions. Their density-of-states mass, with all bands and valleys, is 3.77 mₑ. At the edge's own wavevector, the next band of its spin lies 0.15 eV higher. Among the states within 0.1 eV of the edge, that vertical distance falls to about 0.07 eV.", "Holes: 3.30 mₑ in all directions. Their density-of-states mass, with all bands and valleys, is 2.89 mₑ. At the edge's own wavevector, the next band of its spin lies 0.09 eV lower. Among the states within 0.1 eV of the edge, that vertical distance falls to about 0.03 eV.", "The magnetic cell is twice as large as the crystal's primitive cell. That folds the bands, so the next band can be the same one, brought from another wavevector.", "With a gap under 0.1 eV the masses are unsure, since a slight error in the levels could close it, or change a light mass greatly.", "The remaining notes are on the crystal's structure and ground state.", "Calculated moments can open a gap as narrow as this crystal's in one that is really a metal, as r²SCAN's do in TaSe₂, though a real gap may also be wider."]}, "run_times": {"this_property": ["r²SCAN single point with band energies, 6 runs (26 atoms, 216 k-points, spin-polarised): from 48 s (bands at 18 k-points) to 7.2 min (bands at 320 k-points) on 16 vCPUs, summing to 18 min.", "BoltzTraP2, band interpolation and Boltzmann transport (26 atoms, 14 bands, 119 irreducible k-points): 6 s on 4 vCPUs (Intel Xeon).", "Together these used 4.9 vCPU-hours."]}}